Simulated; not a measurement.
{"subject": "Segregation of Ru in place of Si to the (110) twin boundary of NiSi (MnP type)", "series": ["Guests in place of Si at the (110) twin boundary of NiSi (MnP type), in which the guest changes", "Ru in place of Si at the grain boundaries of NiSi (MnP type), in which the boundary changes"], "method": "Plane-wave PAW r²SCAN, at a cutoff of 480 eV, with no spin–orbit coupling, zero-point energy or entropy. The periodic cell has 144 sites and one guest for every 0.68 nm² of the boundary, 8.3 Å from its images. Its size is fixed, and its second boundary, whose atoms are held, is 12.5 Å away. The learned potential PET-MAD proposed forms at the boundary from 42 starts. r²SCAN relaxed 5 of those forms, mostly the likeliest to be lowest. The perfect crystal, in a cell of 96 sites, was searched likewise. Throughout, the perfect crystal included, the guest replaces one Si atom. It may prefer another sort of site, which isn't compared here. A guest beside a vacancy wasn't tried, and a large one may lie lower there. Relaxations ran to 0.015 eV/Å, looser than the program's default, on 6 k-points with a Gaussian smearing of 0.25 eV. Each energy is a single point on 36 k-points, at a smearing of 0.15 eV, with a search for lower electronic states, extrapolated to no smearing. In those the program solves a few k-points and interpolates to the rest, which isn't its default, and the search's trials take a coarser mesh. The other cells' meshes are about as dense. The other methods are such single points on r²SCAN's lowest structures, scaled to their own volume of NiSi: PBEsol (360 eV, lengths × 0.9978) and RPBE (360 eV, lengths × 1.0162). Neighbours are an element's atoms up to 1.25 times as far as its nearest. A segregation energy is a form's energy less that of the guest's lowest form in the perfect crystal, so a negative one means that the boundary binds it. Whether the guest would dissolve or precipitate isn't tested.", "known_errors": "In our tests on 6 cases in conducting compounds, twice the area moved the lowest segregation energy by 0.03 eV on average (3% of the mean size, and at most 0.05 eV), and the change in the work of separation by 0.02 eV on average (2% of the mean size, and at most 0.03 eV). Harder searches on other potentials found a form over 0.05 eV lower, in the bulk or at the boundary, in 1 of 20 random cases, and on the faces in 1 of 20. The wider cells were of NiAl, RuAl and TiN, the searches were in those, ZrN and TaN, and neither had a silicide or an antisite.", "lab_check": "Too few measurements could be compared to pass or fail our segregation energies in conducting compounds. Against the only one, a loosely measured free energy in NiAl, r²SCAN bound the guest too strongly, by 438% of the measured size.", "clean_boundary": {"method": "r²SCAN", "crystal": "MnP type", "disorientation_deg": 66.63, "energy_J_m2": 0.647, "excess_volume_A": -0.05, "work_of_separation_J_m2": 3.24, "roomiest_hole_radius_A": 1.94, "roomiest_hole_radius_in_the_bulk_A": 1.93, "repeat_in_coincidence_cells": 1, "found_by": "A search of 999 trials on interatomic potentials, ranked by the learned PET-MAD, varied the grains' slide, the boundary's number of atoms and its repeat, at the crystal's composition. r²SCAN relaxed the lowest candidates, and this is the lowest of those that ended soundly, or the simplest that ties with it."}, "in_the_perfect_crystal": [{"form": "in place of Si", "r²SCAN": {"site_without_the_guest": {"neighbours": "6 Ni at a mean 2.34 Å and 4 Si at a mean 2.91 Å", "Voronoi_volume_A3": 12.3}, "guest_off_that_site_A": 0.47, "guest_to_neighbours_A": {"Ni": [2.41, 2.41, 2.61, 2.61, 2.65, 2.72, 2.93], "Si": [2.5, 2.5, 2.57, 2.96, 3.0, 3.01]}, "guest_Voronoi_volume_A3": 13.1, "largest_move_of_the_host_A": 0.4, "guest_Bader_charge_e": -0.28}}], "at_the_boundary": [{"form": "in place of Si, 0.4 Å from the plane (the tightest site)", "such_places_per_nm2": 5.88, "r²SCAN": {"site_without_the_guest": {"neighbours": "7 Ni at a mean 2.44 Å and 3 Si at a mean 2.59 Å", "Voronoi_volume_A3": 11.8}, "guest_to_neighbours_A": {"Si": [2.3, 2.38, 2.46], "Ni": [2.52, 2.52, 2.55, 2.57, 2.61, 2.64, 2.73, 3.08]}, "guest_Voronoi_volume_A3": 12.5, "largest_move_of_the_host_A": 0.22, "guest_Bader_charge_e": -0.53, "segregation_energy_eV": -1.2}}, {"form": "in place of Si, 0.2 Å from the plane", "such_places_per_nm2": 5.88, "r²SCAN": {"site_without_the_guest": {"neighbours": "5 Ni at a mean 2.30 Å and 3 Si at a mean 2.55 Å", "Voronoi_volume_A3": 12.1}, "guest_off_that_site_A": 1.18, "guest_to_neighbours_A": {"Si": [2.31, 2.35, 2.39, 2.44], "Ni": [2.33, 2.46, 2.57, 2.63, 2.75, 2.85, 2.89]}, "guest_Voronoi_volume_A3": 12.1, "largest_move_of_the_host_A": 0.47, "guest_Bader_charge_e": -0.84, "segregation_energy_eV": -0.82}}, {"form": "in place of Si, 1.9 Å from the plane", "such_places_per_nm2": 5.88, "r²SCAN": {"site_without_the_guest": {"neighbours": "6 Ni at a mean 2.33 Å and 3 Si at a mean 2.80 Å", "Voronoi_volume_A3": 12.0}, "guest_off_that_site_A": 0.45, "guest_to_neighbours_A": {"Si": [2.42, 2.55, 2.75, 2.79, 2.97, 2.98], "Ni": [2.42, 2.47, 2.6, 2.61, 2.62, 2.63, 2.95]}, "guest_Voronoi_volume_A3": 12.9, "largest_move_of_the_host_A": 0.54, "guest_Bader_charge_e": -0.28, "segregation_energy_eV": -0.53}}, {"form": "in place of Si, 2.2 Å from the plane (the roomiest site)", "such_places_per_nm2": 5.88, "r²SCAN": {"site_without_the_guest": {"neighbours": "6 Ni at a mean 2.36 Å and 4 Si at a mean 2.88 Å", "Voronoi_volume_A3": 12.5}, "guest_off_that_site_A": 0.52, "guest_to_neighbours_A": {"Ni": [2.44, 2.46, 2.63, 2.65, 2.66, 2.81, 2.83], "Si": [2.52, 2.52, 2.61, 2.69, 2.81, 3.02]}, "guest_Voronoi_volume_A3": 13.1, "largest_move_of_the_host_A": 0.46, "guest_Bader_charge_e": -0.32, "segregation_energy_eV": -0.5}}, {"form": "in place of Si, 3.3 Å from the plane", "such_places_per_nm2": 5.88, "r²SCAN": {"site_without_the_guest": {"neighbours": "6 Ni at a mean 2.34 Å and 4 Si at a mean 2.88 Å", "Voronoi_volume_A3": 12.2}, "guest_off_that_site_A": 0.56, "guest_to_neighbours_A": {"Si": [2.39, 2.57, 2.66, 2.77, 2.89, 2.96], "Ni": [2.47, 2.49, 2.51, 2.64, 2.69, 2.8, 2.81]}, "guest_Voronoi_volume_A3": 13.0, "largest_move_of_the_host_A": 0.62, "guest_Bader_charge_e": -0.32, "segregation_energy_eV": -0.42}}], "lowest_form": {"segregation_energy_eV": {"r²SCAN": -1.2, "PBEsol": -1.15, "RPBE": -1.14}, "agreement": "The methods agree on the sign. In r²SCAN, PBEsol and RPBE the boundary binds the guest. They span 0.06 eV, or 5% of the largest."}, "cohesion": {"method": "The cell is parted at a cut whose work is within 3% of the least that was found for the clean boundary, by 13 Å of vacuum, with a dipole correction, and relaxed. The change in the work of separation is the guest's energy on the faces less that in its lowest form at the boundary (Rice and Wang's measure), so a positive one strengthens it and a negative one embrittles it. This is ideal brittle parting, with no plasticity, and it matters only as far as the guest gathers there. r²SCAN relaxed 5 of the potential's forms on the faces.", "lab_check": "Too few measurements could be compared to pass or fail our changes to cohesion in conducting compounds. r²SCAN had the right sign for 0 of 2 guests that mechanical tests find to strengthen NiAl's boundaries, or for 2 of 2 with the guest left where the cut finds it. No other compound was checked.", "doubts": ["Some of these results are doubtful; see the notes after them."], "with_the_guest_in_its_lowest_form_on_or_just_under_either_face": {"form": "in place of Si, 1.2 Å beneath the outermost plane of a face that ends in Ni and Si, though open to the vacuum", "r²SCAN": {"site_without_the_guest": {"neighbours": "5 Ni at a mean 2.28 Å and 3 Si at a mean 2.56 Å"}, "guest_off_that_site_A": 1.34, "guest_to_neighbours_A": {"Si": [2.31, 2.31, 2.31, 2.47], "Ni": [2.55, 2.64, 2.78, 2.79, 2.98, 2.98]}, "largest_move_of_the_host_A": 2.22, "guest_Bader_charge_e": -0.82, "change_in_work_function_eV": 0.0, "segregation_energy_eV": -2.01}, "change_in_work_of_separation_eV_per_guest": {"r²SCAN": -0.81, "PBEsol": -0.89, "RPBE": -0.73}, "at_this_coverage": {"r²SCAN": {"J_m2": -0.19, "percent_of_the_clean_work": -5.9}}, "agreement": "The methods agree on the sign. In r²SCAN, PBEsol and RPBE it lowers the work of this parting, which may not be the easiest. They span 0.16 eV, or 18% of the largest."}, "with_the_guest_left_where_that_cut_finds_it": {"form": "0.4 Å beneath the outermost plane of a face that ends in Ni and Si, though open to the vacuum, with one Si site left empty on the other face", "r²SCAN": {"site_without_the_guest": {"neighbours": "4 Ni at a mean 2.40 Å and 2 Si at a mean 2.50 Å"}, "guest_to_neighbours_A": {"Si": [2.27, 2.3, 2.37, 2.46], "Ni": [2.5, 2.55, 2.67, 2.68, 2.72]}, "largest_move_of_the_host_A": 1.54, "guest_Bader_charge_e": -0.82, "change_in_work_function_eV": 0.02, "segregation_energy_eV": -1.68}, "change_in_work_of_separation_eV_per_guest": {"r²SCAN": -0.48, "PBEsol": -0.64, "RPBE": -0.48}, "at_this_coverage": {"r²SCAN": {"J_m2": -0.11, "percent_of_the_clean_work": -3.5}}, "agreement": "The methods agree on the sign. In r²SCAN, PBEsol and RPBE it lowers the work of this parting, which may not be the easiest. They span 0.16 eV, or 25% of the largest."}, "notes_on_the_results": {"doubts": ["A form on the faces that relaxed about 0.5 eV lower isn't counted, since in it the guest and another defect lie apart.", "A form that counts on the faces moves three or more of the host's atoms by over 0.6 Å in this narrow cell, so its energy may depend on the coverage. ", "So its faces are metastable, and the value of a guest that disturbs them is unsure by up to about 0.3 eV."]}}, "structure": {"about": "The lowest form at the boundary, relaxed in r²SCAN, in Å, from the guest outwards. The boundary is normal to z.", "cell": [[5.569, 6.108, 0.0], [-5.569, 6.108, 0.0], [0.0, 0.0, 25.082]], "atoms": "Ru 0.00 0.00 0.00; Si -1.88 -0.73 1.11; Si 0.93 0.86 2.02; Si 0.80 2.19 -0.77; Ni -0.54 -2.45 0.19; Ni 2.37 0.83 0.21; Ni 1.58 -1.66 -1.11; Ni -1.39 1.75 -1.27; Ni -1.29 1.60 1.62; Ni 1.59 -1.46 1.52; Ni -0.54 -0.49 -2.63; Ni -0.54 -0.60 2.98; Si -1.74 -2.20 -1.74; Si 2.74 0.15 -2.02; Ni -3.32 0.76 0.17; Si -2.75 0.13 -2.06; Si 0.03 1.72 -3.11; Si 0.06 -2.89 2.44; Ni -0.56 3.81 0.15; Si 3.75 -0.69 1.17; Si 0.91 -3.83 -0.84; Si 0.03 3.28 2.43; Si 0.96 -1.91 -3.48; Si -2.71 3.01 0.57; Si -2.69 -3.11 0.54; Ni 2.24 2.44 -2.65; Ni 1.56 0.31 -4.03; Si -1.80 1.13 3.85; Ni 2.24 2.54 2.86; Ni -3.96 -1.69 -1.13; Ni -4.03 -1.42 1.49; Ni 1.56 0.40 4.29; Si -2.76 -1.33 3.43; Si 2.85 -1.32 3.45; Si -1.85 3.92 -1.79; Ni -1.23 -4.53 -1.20; Si -1.83 -0.43 -4.50; Ni -1.23 -2.68 -4.00; Ni -1.15 -4.62 1.51; Ni 2.21 -3.64 -2.74; Si -4.56 0.84 2.09; Ni 2.26 -3.55 2.94; Ni -1.22 -2.73 4.36; Si 0.06 -1.01 5.23; Si 0.02 -4.40 -3.13; Ni -1.22 3.43 -4.01; Si -5.44 -0.12 -0.29; Si 3.76 1.16 3.80; Si 0.99 4.18 -3.46; Ni -0.54 1.28 -5.37; Si 0.99 2.64 4.82; Ni -1.21 3.38 4.38; Ni 5.04 -0.52 -2.59; Ni -4.01 0.30 -4.04; Si 3.74 -0.42 -4.49; Ni -3.99 0.40 4.35; Ni -0.52 1.24 5.77; Si -2.74 2.00 -4.94; Si 2.82 2.02 -4.91; Si 0.97 -3.46 4.85; Ni 2.24 -1.85 -5.42; Ni -0.51 5.55 3.06; Si 0.98 -0.13 -6.30; Ni 2.26 -1.76 5.71; Si 0.04 -2.56 -5.91; Ni -3.33 -1.84 -5.43; Ni -3.31 -1.76 5.71; Si -2.72 0.51 6.25; Si 2.82 0.51 6.22; Si 0.05 3.55 -5.91; Ni -1.22 -0.84 -6.80; Ni -0.55 -4.83 -5.38; Ni -1.21 -0.89 7.17; Si 0.07 5.08 5.27; Ni 1.56 2.15 -6.84; Si -1.80 2.95 6.64; Si -1.80 -3.16 6.63; Ni -0.54 -4.88 5.76; Ni 1.58 2.23 7.13; Si -1.81 1.42 -7.29; Si -4.59 -0.12 -6.30; Si 0.98 -1.62 7.61; Ni 1.56 -3.96 -6.85; Si 0.07 0.81 8.06; Ni 4.35 -0.84 -6.78; Ni 1.57 -3.88 7.13; Si 3.76 1.42 -7.28; Ni 4.35 -0.89 7.17; Si -2.72 -2.26 -7.72; Ni 2.25 0.00 -8.21; Si 2.85 -2.26 -7.72; Ni -0.54 -2.98 -8.18; Ni -0.53 3.13 -8.18; Si 0.05 -0.75 -8.74; Ni 2.26 0.08 8.50; Ni -3.32 0.00 -8.21; Si 0.98 4.49 7.62; Ni -0.53 -3.05 8.54; Ni -0.53 3.07 8.54; Ni -3.31 0.08 8.51; Si 1.00 1.72 -9.10; Ni -1.20 0.98 -9.51; Si 0.07 -5.30 8.05; Si -1.78 -1.33 9.43; Si -2.72 2.31 9.07; Si 2.85 2.31 9.07; Ni 1.56 -2.16 -9.64; Ni -1.22 0.90 9.97; Si 1.00 -4.39 -9.11; Ni 1.58 -2.07 9.84; Si 0.05 5.35 -8.74; Si 3.79 -1.32 9.43; Ni 4.36 0.98 -9.51; Si 1.02 0.22 10.46; Ni 1.56 3.95 -9.64; Si -1.77 -2.83 -10.14; Ni 1.58 4.04 9.84; Si -1.77 3.27 -10.14; Si -2.71 -0.45 -10.44; Si 2.86 -0.45 -10.44; Ni 4.35 0.90 9.97; Si 0.08 2.61 10.77; Ni -0.55 -1.09 -11.07; Si 0.08 -3.50 10.77; Si -4.56 0.22 10.47; Ni 2.30 1.81 -11.04; Ni -0.49 -1.24 11.37; Si 0.15 1.09 -11.40; Ni -3.27 1.81 -11.04; Ni 2.24 1.97 11.40; Ni -3.33 1.97 11.40; Ni -0.55 5.02 -11.07; Si -2.64 -1.96 11.73; Si 2.93 -1.96 11.73; Si 0.95 -2.60 -11.96; Ni -0.49 4.87 11.37; Si -1.84 0.45 12.29; Si 0.15 -5.02 -11.40; Ni 1.60 -0.38 -12.37; Si 0.95 3.50 -11.96; Ni -1.19 2.67 -12.38; Si 3.73 0.45 12.29; Ni -1.19 -3.44 -12.38; Ni -3.97 -0.38 -12.37"}, "run_times": ["relaxations with the learned potential PET-MAD, which propose the guest's sites, 3 runs (96 to 144 atoms): 99 to 285 s each on 16 vCPUs (AMD EPYC, Intel Xeon).", "r²SCAN relaxation, 24 runs (96 to 144 atoms): 98 to 1,350 s each on 8 vCPUs (AMD EPYC).", "r²SCAN single point, with a search for lower electronic states, in the DFT code, 2 runs (96 atoms): 336 to 648 s each on 8 vCPUs (AMD EPYC).", "PBEsol stresses of the perfect crystal, for its lattice, in the DFT code (8 atoms): 54 s on 16 vCPUs (AMD EPYC).", "PBEsol single point, with a search for lower electronic states, in the DFT code, 2 runs (96 atoms): 165 to 250 s each on 8 vCPUs (AMD EPYC).", "RPBE stresses of the perfect crystal, for its lattice, in the DFT code (8 atoms): 49 s on 16 vCPUs (AMD EPYC).", "RPBE single point, with a search for lower electronic states, in the DFT code, 2 runs (96 atoms): 156 to 239 s each on 8 vCPUs (AMD EPYC).", "r²SCAN single point, with a search for lower electronic states, in the DFT code, 7 runs (144 atoms): 40 to 67 s each on one H200.", "r²SCAN single point, with a search for lower electronic states, in the DFT code (144 atoms): 39 s on one H100.", "PBEsol single point, with a search for lower electronic states, in the DFT code (144 atoms): 383 s on 16 vCPUs (AMD EPYC).", "PBEsol single point, with a search for lower electronic states, in the DFT code (144 atoms): 23 s on one H100.", "RPBE single point, with a search for lower electronic states, in the DFT code (144 atoms): 264 s on 16 vCPUs (AMD EPYC).", "RPBE single point, with a search for lower electronic states, in the DFT code, 2 runs (144 atoms): 23 to 26 s each on one H100.", "r²SCAN single point, with a search for lower electronic states, in the DFT code (144 atoms): 649 s on 16 vCPUs (AMD EPYC).", "PBEsol single point, with a search for lower electronic states, in the DFT code, 3 runs (144 atoms): 25 to 33 s each on one H200.", "RPBE single point, with a search for lower electronic states, in the DFT code, 2 runs (144 atoms): 23 to 30 s each on one H200."]}